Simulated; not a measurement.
{"formula": "K2CoBr2F2", "space_group": "C2/m", "property": "magnetic ground state among collinear orders", "method": {"name": "r²SCAN+U (U = 2.3 eV on Co)", "program": "dft", "known_error": "On oxides and halides with a U in our tests, it told rightly whether a magnet has a net moment or is an antiferromagnet in 158 of 184, missed measured ordered moments by 0.3 μB on average, and gave an order to 10 of 11 that really have none. Its competing phases and elements may have used any of our builds. Put on one zero, their energies agreed within 0.13 meV per atom in nine of ten, but about one magnetic run in fifty ended in another state."}, "notes": ["The moments are spins alone, and a site's is that within a sphere whose radius is about 0.4 of its atom's shortest bond.", "In our tests on five chlorides and bromides, the gap in r²SCAN with a U was up to 1.5 eV too narrow. We have tested no fluoride, whose gap may be several eV too narrow."], "caution": "Some of these results are doubtful; see the notes after them.", "values": {"magnetic_order": "ferromagnetic", "kind_of_order_is_decided_in_this_method": false, "net_moment_μB_per_formula_unit": 3.0, "magnetisation_T": 0.22, "site_moments_μB": {"Co": 2.52, "Br": 0.05, "F": 0.04}, "list_of_orders": [{"order": "spins opposed in none of the Co–Co pairs at 4.00 Å, none at 6.61 Å, all at 7.04 Å and all at 7.42 Å", "energy_meV_per_magnetic_atom": -0.1}, {"order": "spins opposed in none of the Co–Co pairs at 4.00 Å, all at 6.61 Å, none at 7.04 Å and all at 7.42 Å", "energy_meV_per_magnetic_atom": -0.1}, {"order": "spins opposed in none of the Co–Co pairs at 4.00 Å, all at 6.61 Å, all at 7.04 Å and none at 7.42 Å", "energy_meV_per_magnetic_atom": 0.0}, {"order": "parallel spins", "energy_meV_per_magnetic_atom": 0}, {"order": "spins opposed in all of the Co–Co pairs at 4.00 Å, half at 6.61 Å, half at 7.04 Å and all at 7.42 Å", "energy_meV_per_magnetic_atom": 1.5}]}, "structure": {"cell": {"a": 12.605, "b": 4.002, "c": 7.415, "beta": 121.72}, "sites": [["K", "4i", 0.1874, 0, 0.733], ["Co", "2a", 0, 0, 0], ["Br", "4i", 0.4513, 0, 0.7164], ["F", "4i", 0.1705, 0, 0.0713]], "relaxed_in": "r²SCAN+U (U = 2.3 eV on Co)", "starting_structure": "a calculated one from the Alexandria database"}, "ground_state": {"method": "r²SCAN+U", "program": "dft", "energy_above_hull_meV_per_atom": 39}, "notes_on_the_results": {"notes": ["By their coarse meshes of k-points, the list's energies can be several meV off.", "The magnetic order is undecided, since the lowest states are too close to rank with confidence. One of them has opposed spins and no net moment, and the values are for another.", "No state is clearly lower than this one, of those found from eight collinear starts. The list's distances and energies, per Co, are from rougher runs with fewer k-points, on the structure relaxed from parallel spins. With the full k-points, and relaxed only where that promised a gain, the best other state lies 0.1 meV per Co lower. That is so slight that parallel spins are shown by convention. In the rougher runs, an opposed order at +1.5 meV per Co has a gap in r²SCAN+U that is 0.07 eV wider than parallel spins'. The list leaves out further states, from +1.6 up.", "The electrons with a U may settle in several states, and this is the lowest that a search found in this cell."]}}